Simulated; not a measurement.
{"material": "amorphous SiO₂/largely crystalline HfO₂ with an oxide layer of 50% Be and 50% V, at 10.9×10¹⁴ cations/cm²", "family": "thinner and thicker dipole layers between amorphous silica and largely crystalline hafnia", "design": {"dopant": "V", "codopant": "Be", "share": 50, "cations": 12}, "added_cations_1e14_per_cm2": {"Be": 5.44, "V": 5.44}, "method": "Learned potentials made this structure. NEP89 quenched the two films, and PET-MAD relaxed them, and then, with every mass set to 25 u, melted the middle of the stack at 5000 K, held it at 3200 K for 4.5 ps, cooled it to 1400 K in 9 ps and then to 100 K, and relaxed it. r²SCAN at 500 eV (PAW, Γ point, dipole correction) then relaxed it for up to 12 steps, towards 0.12 eV/Å. Atoms tagged 0 stayed where the potentials put them, and those tagged 2 moved as one body. The undoped stacks' and crystalline oxides' values were calculated beforehand in the DFT code, with the same PAW files. A threshold shift is the vacuum step of a blank, which is the same stack with a layer of HfO₂, less this stack's. The blank's layer has as many cations as this one. What HSE06 adds to the blank is taken from a blank with eight. No cell was tested for whether bonds still join the silica to the hafnia.", "check_against_measurements": "At this dose the method failed its check. With La, Al and Y, mean shifts from the blank were 0.37 V off, where predicting no shift gives 0.29, though the three came out in the measured order. From the stack with no layer, which wasn't the check's zero, they were 0.20 V off. The measured values were interpolated or scaled from other doses, and the other elements and quantities are unchecked at this one. No measured shift was compared for Be. No measured shift was compared for V.", "limits": "There is no silicon channel, gate metal or fixed charge, and the layer was put at the interface by hand. The potentials have no explicit long-range electrostatics. PET-MAD's energies favour large dipoles more than r²SCAN's do, so it probably exaggerates differences between layers. The slab's free faces can set its gap. The melt's height is fixed by an assumed volume for each oxide, which the added thickness mostly repeats.", "note": "This is one small glass. Its step scatters from glass to glass by 0.6 to 1.2 V, depending on the layer, so only the mean of many is a prediction. A state's shares are as the DFT code divides it among the atoms, and another division would give other shares.", "zero_of_the_shifts": "The blank only adds HfO₂ to HfO₂, which should shift nothing, yet its vacuum step lies 0.41 ± 0.05 V from that of the stack with no layer, for an unknown cause. So the zero of these shifts is unsure by about that much, and those from the blank were mostly more negative than the measured ones. This layer's mean shift is negative from the blank and positive from the stack with no layer, so the calculation doesn't show which way it moves a threshold.", "threshold_shift_of_all_cells_V": {"mean": -0.042, "standard_error": 0.078, "cells": 124, "mean_from_the_stack_with_no_layer": 0.357}, "r2SCAN": {"vacuum_step_hafnia_less_silica_eV": -1.278, "slab_gap_eV": 1.794, "highest_filled_state_shares": {"O": 0.95, "Si": 0.0, "Hf": 0.05, "Be": 0.0, "V": 0.0}, "lowest_empty_state_shares": {"O": 0.25, "Si": 0.0, "Hf": 0.01, "Be": 0.01, "V": 0.72}, "threshold_shift_V": 0.193, "largest_force_left_eV_per_angstrom": 0.066, "dopants": {"Be": {"effective_coordination_number": 3.58, "oxygen_bond_angstrom": 1.597, "share_of_its_oxygens_on_Si": 0.2, "share_of_its_oxygens_on_Hf": 0.55}, "V": {"effective_coordination_number": 3.75, "oxygen_bond_angstrom": 1.714, "share_of_its_oxygens_on_Si": 0.14, "share_of_its_oxygens_on_Hf": 0.45}}, "Si_O_Si_bridges": 45, "oxygens_on_one_Si": 6, "O_O_bonds": 0}, "structure_from_the_learned_potentials": {"cell_angstrom": [10.5, 10.5, 30.0], "elements": "O O O Si O O Si O O Si Si Si O O Si Si O Si O Si O Si Si Si O O Si O Si O O O Si Si O O Si O O Si O O Si O O O O O O O O O O Si O Si Si O O Si O O O O O O O O Si O O O O O O O Hf Hf Hf Hf Hf Hf O Hf O Hf O O O O Hf O Hf O O O Hf O O Hf O O O O O O Hf Hf O O O O Hf Hf O O O O O O O O O O Hf O O O O O Hf Hf Hf Hf O Hf O Hf O O O O O Hf O Be V V O O V O O O O O O O O O O O O O Be V V V Be Be O O O Be O Be O", "tags": "100100001000001110111101111100100010100001000010111100110001100001110101211222212111111212221122221122111111212121212111212221212211222212121221111111111111111111111111111111111", "positions_angstrom": [[2.15, 9.71, 12.962], [1.394, 6.51, 7.532], [8.62, 4.161, 5.275], [0.497, 6.726, 11.209], [8.257, 10.079, 8.815], [5.277, 7.773, 5.747], [3.845, 8.242, 6.315], [9.301, 0.424, 6.713], [6.896, 9.256, 10.936], [4.896, 7.31, 9.025], [1.675, 0.043, 8.901], [8.517, 4.153, 8.403], [9.757, 8.275, 7.446], [2.667, 0.768, 7.864], [7.988, 10.299, 10.399], [6.822, 2.663, 11.157], [5.448, 2.761, 12.043], [6.628, 7.547, 6.601], [4.476, 6.008, 9.965], [2.889, 0.1, 11.901], [4.183, 1.785, 9.989], [7.048, 7.298, 13.131], [4.367, 3.67, 6.318], [5.396, 8.99, 11.451], [9.206, 10.06, 11.458], [10.062, 5.422, 11.618], [8.512, 5.078, 11.34], [0.322, 7.849, 12.308], [2.022, 5.938, 6.15], [6.277, 7.185, 8.168], [8.121, 8.464, 13.379], [3.202, 4.806, 6.183], [3.911, 0.792, 6.853], [8.727, 9.536, 7.364], [6.396, 3.023, 9.624], [3.847, 7.892, 7.919], [8.808, 9.891, 13.032], [3.892, 2.138, 5.895], [4.679, 3.568, 7.907], [0.535, 7.675, 8.253], [0.061, 2.708, 6.444], [7.953, 3.617, 11.819], [7.195, 4.681, 5.945], [7.486, 8.92, 6.533], [1.434, 8.998, 8.497], [0.747, 5.16, 5.433], [6.721, 6.657, 14.656], [3.81, 9.864, 6.072], [0.027, 7.156, 9.703], [7.426, 1.211, 10.888], [3.861, 5.395, 12.768], [2.938, 1.704, 12.262], [7.202, 4.192, 7.483], [10.064, 4.243, 6.095], [7.579, 6.175, 12.113], [3.439, 5.488, 11.151], [5.148, 2.332, 8.836], [7.341, 6.294, 5.884], [0.371, 0.977, 8.699], [3.949, 2.578, 11.38], [2.181, 10.492, 10.43], [2.702, 7.331, 5.56], [9.688, 4.899, 7.546], [8.979, 2.593, 8.52], [5.714, 4.137, 5.467], [3.228, 3.923, 10.871], [4.707, 8.462, 10.12], [8.304, 5.027, 9.736], [9.943, 1.676, 7.568], [2.061, 6.288, 11.059], [5.21, 1.019, 7.849], [4.492, 10.206, 11.94], [10.012, 0.883, 24.725], [1.366, 7.107, 20.217], [10.029, 4.557, 21.097], [1.262, 3.277, 22.709], [3.015, 4.694, 23.19], [1.262, 2.031, 24.297], [8.268, 7.276, 24.3], [3.113, 6.19, 19.614], [6.514, 4.695, 23.19], [8.32, 3.183, 20.31], [5.067, 1.378, 19.624], [8.124, 9.384, 20.302], [8.603, 2.193, 18.147], [0.009, 1.36, 18.055], [3.738, 0.569, 17.381], [8.274, 8.525, 22.718], [2.861, 6.312, 17.534], [1.264, 5.804, 22.91], [10.015, 9.94, 23.203], [1.266, 8.526, 22.717], [1.333, 3.301, 20.57], [9.977, 9.81, 21.114], [10.018, 8.572, 24.679], [3.014, 8.574, 24.673], [8.264, 2.029, 24.295], [3.012, 3.326, 24.665], [4.822, 3.99, 15.206], [10.008, 6.053, 19.64], [10.013, 3.325, 24.67], [4.763, 0.556, 22.906], [6.836, 9.64, 18.531], [1.949, 2.315, 18.389], [6.34, 9.316, 21.126], [2.995, 9.866, 21.01], [3.152, 0.675, 19.364], [5.78, 3.937, 17.076], [4.766, 5.808, 22.902], [4.08, 4.176, 18.482], [6.511, 3.325, 24.661], [3.161, 4.665, 20.989], [3.012, 9.942, 23.199], [6.767, 1.152, 18.51], [3.019, 6.131, 24.718], [6.564, 4.149, 21.091], [8.266, 0.552, 22.911], [1.292, 4.817, 19.116], [9.291, 6.118, 15.318], [7.75, 1.146, 20.252], [3.013, 0.886, 24.721], [8.858, 4.623, 18.854], [1.261, 0.554, 22.912], [4.761, 3.282, 22.706], [6.513, 9.943, 23.198], [2.263, 4.523, 15.347], [6.515, 6.132, 24.717], [5.181, 8.137, 16.782], [8.269, 3.276, 22.709], [8.266, 5.805, 22.906], [1.88, 4.066, 17.344], [4.83, 3.318, 20.381], [4.762, 2.032, 24.291], [4.767, 7.278, 24.296], [10.014, 6.13, 24.722], [10.015, 4.692, 23.194], [4.54, 7.215, 20.33], [1.265, 7.277, 24.301], [2.977, 2.151, 20.733], [6.516, 8.574, 24.67], [10.301, 2.194, 20.019], [4.765, 8.53, 22.714], [6.511, 0.885, 24.719], [1.231, 9.055, 20.586], [1.0, 0.674, 16.233], [6.603, 8.797, 17.222], [7.875, 6.048, 16.002], [3.442, 7.938, 17.087], [10.226, 10.041, 13.808], [10.184, 8.909, 16.02], [3.684, 5.049, 14.517], [6.463, 3.252, 18.869], [7.882, 7.631, 17.038], [3.418, 1.003, 14.832], [6.487, 1.898, 16.409], [8.763, 7.539, 19.919], [2.667, 8.913, 15.884], [5.62, 7.886, 12.64], [10.498, 7.061, 17.878], [4.026, 6.561, 15.172], [1.251, 10.448, 19.093], [9.43, 9.812, 18.374], [7.758, 0.541, 13.649], [6.901, 9.801, 15.925], [10.323, 10.402, 15.362], [2.741, 0.233, 16.024], [9.52, 8.366, 17.401], [7.454, 0.756, 15.393], [5.442, 6.851, 15.798], [5.148, 8.312, 21.195], [3.158, 8.67, 18.53], [9.049, 0.82, 15.948], [7.867, 4.31, 16.488], [0.808, 9.085, 12.998], [5.981, 5.832, 16.865], [8.995, 3.675, 17.526], [0.042, 3.38, 17.096]]}, "structure_after_r2SCAN": {"cell_angstrom": [10.5, 10.5, 30.0], "elements": "O O O Si O O Si O O Si Si Si O O Si Si O Si O Si O Si Si Si O O Si O Si O O O Si Si O O Si O O Si O O Si O O O O O O O O O O Si O Si Si O O Si O O O O O O O O Si O O O O O O O Hf Hf Hf Hf Hf Hf O Hf O Hf O O O O Hf O Hf O O O Hf O O Hf O O O O O O Hf Hf O O O O Hf Hf O O O O O O O O O O Hf O O O O O Hf Hf Hf Hf O Hf O Hf O O O O O Hf O Be V V O O V O O O O O O O O O O O O O Be V V V Be Be O O O Be O Be O", "tags": "100100001000001110111101111100100010100001000010111100110001100001110101211222212111111212221122221122111111212121212111212221212211222212121221111111111111111111111111111111111", "positions_angstrom": [[2.466, 9.501, 12.873], [1.394, 6.51, 7.532], [8.62, 4.161, 5.275], [0.57, 6.682, 11.188], [8.257, 10.079, 8.815], [5.277, 7.773, 5.747], [3.845, 8.242, 6.315], [9.301, 0.424, 6.713], [7.03, 9.234, 10.903], [4.896, 7.31, 9.025], [1.675, 0.043, 8.901], [8.517, 4.153, 8.403], [9.757, 8.275, 7.446], [2.667, 0.768, 7.864], [8.062, 10.339, 10.382], [6.838, 2.67, 11.162], [5.456, 2.759, 12.033], [6.628, 7.547, 6.601], [4.469, 5.944, 9.854], [3.042, 0.042, 11.838], [4.138, 1.851, 9.972], [7.323, 7.423, 13.068], [4.367, 3.67, 6.318], [5.547, 9.0, 11.463], [9.39, 10.134, 11.298], [10.146, 5.366, 11.591], [8.578, 5.092, 11.311], [0.407, 7.821, 12.275], [2.022, 5.938, 6.15], [6.277, 7.185, 8.168], [8.407, 8.583, 13.276], [3.202, 4.806, 6.183], [3.911, 0.792, 6.853], [8.727, 9.536, 7.364], [6.413, 2.989, 9.622], [3.847, 7.892, 7.919], [9.152, 9.961, 12.891], [3.892, 2.138, 5.895], [4.679, 3.568, 7.907], [0.535, 7.675, 8.253], [0.061, 2.708, 6.444], [7.939, 3.672, 11.819], [7.195, 4.681, 5.945], [7.486, 8.92, 6.533], [1.434, 8.998, 8.497], [0.747, 5.16, 5.433], [7.192, 6.712, 14.572], [3.81, 9.864, 6.072], [0.064, 7.123, 9.701], [7.468, 1.218, 10.934], [4.211, 5.534, 12.638], [2.973, 1.627, 12.266], [7.202, 4.192, 7.483], [10.064, 4.243, 6.095], [7.732, 6.294, 12.007], [3.524, 5.495, 11.121], [5.148, 2.332, 8.836], [7.341, 6.294, 5.884], [0.371, 0.977, 8.699], [3.945, 2.566, 11.406], [2.232, 10.469, 10.416], [2.702, 7.331, 5.56], [9.688, 4.899, 7.546], [8.979, 2.593, 8.52], [5.714, 4.137, 5.467], [3.19, 3.929, 11.029], [4.784, 8.361, 10.218], [8.322, 5.033, 9.724], [9.943, 1.676, 7.568], [2.143, 6.29, 11.078], [5.21, 1.019, 7.849], [4.673, 10.286, 11.807], [10.658, 0.904, 24.51], [1.992, 7.115, 20.01], [10.665, 4.59, 20.883], [1.909, 3.297, 22.494], [3.661, 4.714, 22.976], [1.909, 2.052, 24.082], [8.914, 7.296, 24.085], [3.744, 6.208, 19.42], [7.161, 4.715, 22.975], [8.947, 3.218, 20.088], [5.676, 1.394, 19.411], [8.778, 9.406, 20.114], [9.216, 2.221, 17.951], [0.62, 1.383, 17.837], [4.308, 0.588, 17.136], [8.92, 8.546, 22.503], [3.453, 6.326, 17.358], [1.91, 5.825, 22.695], [10.662, 9.96, 22.988], [1.912, 8.546, 22.502], [1.955, 3.324, 20.371], [10.635, 9.842, 20.901], [10.665, 8.593, 24.465], [3.66, 8.594, 24.458], [8.91, 2.049, 24.08], [3.658, 3.347, 24.451], [5.411, 4.077, 15.022], [10.653, 6.075, 19.415], [10.659, 3.345, 24.456], [5.409, 0.576, 22.692], [7.48, 9.659, 18.357], [2.573, 2.323, 18.159], [6.985, 9.329, 20.912], [3.62, 9.899, 20.793], [3.763, 0.699, 19.142], [6.373, 3.968, 16.908], [5.412, 5.829, 22.687], [4.684, 4.18, 18.292], [7.158, 3.346, 24.446], [3.791, 4.686, 20.788], [3.658, 9.963, 22.984], [7.385, 1.168, 18.344], [3.665, 6.152, 24.504], [7.196, 4.178, 20.884], [8.912, 0.572, 22.696], [1.915, 4.832, 18.916], [9.785, 6.19, 15.024], [8.39, 1.168, 20.058], [3.66, 0.906, 24.507], [9.493, 4.651, 18.633], [1.908, 0.574, 22.697], [5.407, 3.302, 22.492], [7.16, 9.963, 22.984], [2.816, 4.566, 15.161], [7.162, 6.152, 24.503], [5.77, 8.179, 16.654], [8.916, 3.297, 22.494], [8.913, 5.825, 22.692], [2.486, 4.073, 17.157], [5.455, 3.329, 20.191], [5.408, 2.052, 24.076], [5.413, 7.298, 24.082], [10.661, 6.15, 24.508], [10.662, 4.712, 22.98], [5.167, 7.246, 20.123], [1.912, 7.297, 24.086], [3.592, 2.174, 20.51], [7.163, 8.594, 24.456], [10.934, 2.225, 19.793], [5.411, 8.551, 22.5], [7.158, 0.906, 24.504], [1.871, 9.068, 20.364], [1.595, 0.701, 15.968], [7.209, 8.82, 17.062], [8.434, 6.079, 15.826], [4.024, 7.948, 16.915], [10.594, 10.093, 13.612], [10.781, 8.946, 15.785], [4.223, 5.119, 14.375], [7.084, 3.269, 18.688], [8.49, 7.663, 16.846], [4.084, 0.831, 14.558], [7.054, 1.936, 16.276], [9.438, 7.576, 19.7], [3.211, 8.883, 15.716], [5.85, 8.017, 12.733], [11.106, 7.053, 17.625], [4.582, 6.601, 15.088], [1.867, 10.476, 18.879], [10.064, 9.824, 18.156], [8.185, 0.668, 13.523], [7.478, 9.851, 15.789], [10.856, 10.464, 15.153], [3.327, 0.195, 15.786], [10.143, 8.384, 17.177], [8.007, 0.814, 15.264], [6.005, 6.865, 15.722], [5.79, 8.337, 20.985], [3.719, 8.676, 18.363], [9.623, 0.87, 15.778], [8.462, 4.344, 16.298], [1.077, 8.986, 12.919], [6.567, 5.862, 16.777], [9.605, 3.69, 17.317], [0.65, 3.403, 16.896]]}, "run_times": ["melt and quench of 2 cells with the learned potential PET-MAD, 64 runs (177 atoms): 2,160 to 5,797 s each on 4 vCPUs (AMD EPYC, Intel Xeon).", "r²SCAN relaxation, 128 runs (177 atoms): 133 to 955 s each on 16 vCPUs (AMD EPYC, Intel Xeon).", "HSE06 single point, 4 runs (177 atoms): 702 to 1,275 s each on 16 vCPUs (AMD EPYC, Intel Xeon)."]}